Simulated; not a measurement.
{"material": "amorphous SiO₂/largely crystalline HfO₂ with an oxide layer of 75% Tb and 25% Mg", "family": "dipole layers between amorphous silica and largely crystalline hafnia", "design": {"dopant": "Tb", "codopant": "Mg", "share": 25}, "added_cations_1e14_per_cm2": {"Mg": 1.81, "Tb": 5.44}, "method": "Learned potentials made this structure. NEP89 quenched the two films, and PET-MAD relaxed them, and then, with every mass set to 25 u, melted the middle of the stack at 5000 K, held it at 3200 K for 4.5 ps, cooled it to 1400 K in 9 ps and then to 100 K, and relaxed it. r²SCAN in our DFT code at 500 eV (PAW, Γ point, dipole correction) then relaxed it for up to 12 steps, towards 0.12 eV/Å. Atoms tagged 0 stayed where the potentials put them, and those tagged 2 moved as one body. The undoped stacks' and crystalline oxides' values were calculated beforehand in our DFT code, with the same PAW files. A threshold shift is the vacuum step of a blank, which is the same stack with a layer of HfO₂, less this stack's. The learned potential is poor for open 4f shells, so it melted Y in place of Tb, and only the DFT relaxation tells the two apart. There Tb is trivalent, with its 4f electrons held in the core, so their levels are left out of the gap.", "check_against_measurements": "This method missed its check: for six elements, differences between mean shifts were 0.32 V off, where 0.25 was allowed and predicting no change gives 0.44. That supports a large change's direction, and not its size. The other quantities are unchecked. No measured shift was compared for Tb.", "limits": "There is no silicon channel, gate metal or fixed charge, and the layer was put at the interface by hand. The potentials have no explicit long-range electrostatics. PET-MAD's energies favour large dipoles more than r²SCAN's do, so it probably exaggerates differences between layers. The slab's free faces can set its gap. The melt's height is fixed by an assumed volume for each oxide, which the added thickness mostly repeats.", "note": "This is one small glass. Its step scatters from glass to glass by 0.6 to 1.2 V, depending on the layer, so only the mean of many is a prediction. A state's shares are as our DFT code divides it among the atoms, and another division would give other shares.", "caution": "Some of these results are doubtful; see the notes after them.", "zero_of_the_shifts": "The blank only adds HfO₂ to HfO₂, which should shift nothing, yet its vacuum step lies 0.26 ± 0.05 V from that of the stack with no layer, for an unknown cause. So the zero of these shifts is unsure by about that much, and those from the blank were mostly more negative than the measured ones.", "threshold_shift_of_all_cells_V": {"mean": -0.389, "standard_error": 0.071, "cells": 128, "mean_from_the_stack_with_no_layer": -0.124}, "r2SCAN": {"vacuum_step_hafnia_less_silica_eV": -2.049, "slab_gap_eV": 4.101, "highest_filled_state_shares": {"Si": 0.03, "O": 0.94, "Hf": 0.0, "Mg": 0.0, "Tb": 0.03}, "lowest_empty_state_shares": {"Si": 0.0, "O": 0.38, "Hf": 0.62, "Mg": 0.0, "Tb": 0.0}, "threshold_shift_V": 0.541, "largest_force_left_eV_per_angstrom": 0.14, "dopants": {"Mg": {"effective_coordination_number": 4.67, "oxygen_bond_angstrom": 2.091, "share_of_its_oxygens_on_Si": 0.8, "share_of_its_oxygens_on_Hf": 0.4}, "Tb": {"effective_coordination_number": 5.53, "oxygen_bond_angstrom": 2.284, "share_of_its_oxygens_on_Si": 0.62, "share_of_its_oxygens_on_Hf": 0.42}}, "Si_O_Si_bridges": 38, "oxygens_on_one_Si": 20, "O_O_bonds": 0}, "structure_from_the_learned_potentials": {"cell_angstrom": [10.5, 10.5, 29.0], "elements": "Si O O O O O O Si O Si O O Si O Si Si O O O O O O O Si O Si Si Si O Si O O Si O Si O O O Si Si O O O O O O Si Si O O O O O O Si Si O O O O O Si Si O O O O Si O Si O Si O Hf Hf O Hf Hf Hf O O Hf Hf O O Hf Hf O Hf O O O O O O O Hf O Hf Hf O O O Hf O O O O O O Hf O O Hf O O O Hf O O O Hf O O O Hf O Hf O O O O O O O Hf Hf O Hf Hf O O O O Mg O O Tb Tb O O Tb Tb O Tb Mg O O Tb O O O O", "tags": "0001010101010001011001101010100111000001011010011110001100101100101111101222212122212212112121222111122122112211111112222221122111212121122121111111111111111111111", "positions_angstrom": [[4.192, 7.309, 6.246], [10.113, 2.678, 6.922], [5.676, 0.878, 5.124], [2.913, 4.079, 15.335], [7.445, 2.252, 6.63], [4.024, 3.168, 9.662], [2.158, 2.069, 6.401], [2.697, 5.825, 12.214], [2.629, 6.923, 6.019], [0.457, 7.44, 15.842], [1.363, 6.406, 8.347], [2.335, 6.693, 10.9], [7.486, 5.762, 8.581], [6.693, 7.176, 8.468], [5.198, 10.013, 5.944], [8.439, 0.287, 9.738], [8.448, 8.192, 6.38], [7.703, 5.327, 10.106], [5.912, 8.136, 14.75], [10.499, 6.681, 5.979], [5.989, 3.708, 5.257], [1.403, 2.107, 16.357], [0.771, 8.515, 10.039], [3.377, 1.341, 7.197], [9.959, 8.374, 12.375], [1.363, 6.176, 6.719], [5.738, 7.038, 15.97], [5.959, 2.256, 6.007], [8.135, 10.427, 13.004], [1.162, 3.162, 7.083], [6.44, 9.789, 6.965], [3.473, 4.476, 11.729], [1.032, 6.885, 9.885], [9.726, 0.052, 10.68], [8.837, 1.728, 7.227], [5.156, 6.067, 5.887], [8.263, 9.516, 8.783], [6.666, 4.734, 7.627], [5.213, 7.354, 9.084], [1.509, 1.357, 12.381], [4.788, 8.552, 5.34], [3.843, 6.605, 13.061], [4.794, 5.799, 9.674], [4.737, 2.256, 7.107], [7.084, 0.35, 10.609], [1.644, 3.34, 8.638], [6.424, 5.077, 6.033], [6.825, 0.462, 12.195], [2.657, 1.574, 13.551], [1.989, 2.025, 10.991], [7.861, 8.995, 16.374], [8.926, 6.031, 7.897], [8.643, 1.626, 8.835], [3.774, 10.405, 6.613], [4.568, 4.427, 10.498], [7.207, 4.962, 11.604], [4.245, 7.67, 7.844], [7.83, 5.786, 5.532], [5.142, 8.331, 10.323], [1.404, 4.589, 6.396], [0.31, 2.3, 12.991], [0.16, 9.359, 11.288], [8.938, 6.659, 6.387], [8.978, 0.225, 6.615], [0.92, 8.879, 15.242], [2.813, 1.052, 8.694], [8.417, 4.38, 12.516], [2.593, 2.406, 9.564], [10.365, 6.08, 10.593], [2.974, 5.501, 16.121], [6.617, 6.264, 12.438], [8.029, 9.513, 7.173], [2.98, 7.25, 19.007], [9.536, 1.692, 23.449], [4.288, 9.525, 22.348], [0.789, 8.086, 23.872], [6.037, 1.69, 23.449], [2.631, 5.455, 19.649], [9.536, 6.941, 23.448], [3.971, 9.19, 16.159], [2.538, 8.408, 22.055], [7.786, 9.528, 22.351], [2.537, 6.938, 23.445], [4.743, 1.754, 19.813], [0.783, 5.645, 23.814], [0.787, 4.274, 22.346], [9.199, 5.241, 19.437], [7.782, 5.648, 23.821], [2.631, 0.745, 19.754], [8.676, 7.089, 19.324], [7.788, 2.84, 23.875], [5.728, 10.129, 17.969], [6.037, 3.16, 22.06], [5.631, 7.605, 17.457], [7.788, 8.089, 23.876], [4.286, 8.086, 23.874], [7.785, 4.278, 22.349], [4.305, 4.451, 20.205], [6.001, 9.85, 16.007], [6.113, 0.256, 19.783], [5.549, 3.496, 17.622], [2.537, 3.158, 22.054], [4.285, 2.837, 23.874], [4.0, 8.746, 18.193], [7.782, 0.398, 23.824], [9.525, 0.438, 21.864], [5.442, 10.293, 12.722], [9.826, 0.678, 15.16], [0.789, 2.836, 23.873], [2.532, 0.434, 21.863], [8.774, 8.646, 18.116], [6.618, 0.946, 15.166], [8.29, 4.755, 17.767], [3.242, 2.83, 17.111], [1.702, 6.422, 15.96], [0.735, 4.905, 19.984], [5.874, 3.736, 14.67], [0.787, 9.524, 22.347], [9.535, 8.412, 22.06], [6.032, 0.437, 21.864], [0.783, 0.395, 23.816], [4.287, 4.275, 22.347], [2.533, 5.684, 21.862], [7.962, 9.758, 20.009], [4.049, 1.414, 16.011], [6.037, 6.938, 23.448], [6.031, 5.687, 21.862], [5.958, 3.363, 19.588], [9.521, 0.092, 17.959], [10.322, 7.728, 17.304], [4.287, 0.395, 23.819], [9.914, 2.537, 18.739], [6.038, 8.411, 22.06], [4.233, 9.688, 20.121], [9.524, 5.688, 21.863], [9.973, 1.823, 16.82], [9.421, 0.958, 19.794], [9.536, 3.162, 22.06], [2.537, 1.688, 23.446], [7.072, 4.082, 16.352], [4.286, 5.644, 23.818], [9.836, 6.945, 14.781], [7.374, 1.802, 19.589], [2.444, 2.473, 18.862], [5.396, 5.419, 13.866], [4.349, 6.195, 15.646], [1.238, 10.266, 12.174], [9.906, 6.1, 12.65], [2.285, 0.016, 15.735], [5.905, 4.024, 11.325], [8.728, 3.037, 15.752], [8.656, 2.114, 13.724], [4.996, 1.912, 14.005], [7.657, 4.323, 20.294], [9.247, 9.224, 14.426], [1.662, 3.427, 13.987], [6.754, 2.008, 12.621], [0.757, 0.066, 20.167], [5.282, 8.111, 12.395], [1.437, 5.266, 13.094], [2.574, 10.222, 18.036], [6.853, 5.935, 15.645], [3.016, 4.906, 17.647]]}, "structure_after_r2SCAN": {"cell_angstrom": [10.5, 10.5, 29.0], "elements": "Si O O O O O O Si O Si O O Si O Si Si O O O O O O O Si O Si Si Si O Si O O Si O Si O O O Si Si O O O O O O Si Si O O O O O O Si Si O O O O O Si Si O O O O Si O Si O Si O Hf Hf O Hf Hf Hf O O Hf Hf O O Hf Hf O Hf O O O O O O O Hf O Hf Hf O O O Hf O O O O O O Hf O O Hf O O O Hf O O O Hf O O O Hf O Hf O O O O O O O Hf Hf O Hf Hf O O O O Mg O O Tb Tb O O Tb Tb O Tb Mg O O Tb O O O O", "tags": "0001010101010001011001101010100111000001011010011110001100101100101111101222212122212212112121222111122122112211111112222221122111212121122121111111111111111111111", "positions_angstrom": [[4.192, 7.309, 6.246], [10.113, 2.678, 6.922], [5.676, 0.878, 5.124], [3.26, 4.422, 15.209], [7.445, 2.252, 6.63], [4.082, 3.188, 9.74], [2.158, 2.069, 6.401], [2.691, 5.985, 12.2], [2.629, 6.923, 6.019], [0.526, 7.727, 15.787], [1.363, 6.406, 8.347], [2.312, 6.842, 10.887], [7.486, 5.762, 8.581], [6.693, 7.176, 8.468], [5.198, 10.013, 5.944], [8.428, 0.295, 9.727], [8.448, 8.192, 6.38], [7.624, 5.254, 10.091], [5.912, 8.579, 14.638], [10.499, 6.681, 5.979], [5.989, 3.708, 5.257], [1.569, 2.684, 16.087], [0.825, 8.665, 10.009], [3.377, 1.341, 7.197], [9.967, 8.547, 12.322], [1.363, 6.176, 6.719], [5.719, 7.51, 15.865], [5.959, 2.256, 6.007], [8.197, 10.739, 13.006], [1.162, 3.162, 7.083], [6.44, 9.789, 6.965], [3.277, 4.564, 11.66], [1.026, 7.011, 9.854], [9.742, 0.163, 10.637], [8.837, 1.728, 7.227], [5.156, 6.067, 5.887], [8.263, 9.516, 8.783], [6.666, 4.734, 7.627], [5.213, 7.354, 9.084], [1.498, 1.578, 12.378], [4.788, 8.552, 5.34], [3.947, 6.737, 12.917], [4.758, 5.83, 9.665], [4.737, 2.256, 7.107], [7.079, 0.298, 10.62], [1.644, 3.34, 8.638], [6.424, 5.077, 6.033], [6.875, 0.686, 12.172], [2.695, 1.784, 13.508], [1.994, 2.074, 10.948], [7.901, 9.492, 16.156], [8.926, 6.031, 7.897], [8.643, 1.626, 8.835], [3.774, 10.405, 6.613], [4.491, 4.522, 10.56], [7.186, 5.171, 11.638], [4.245, 7.67, 7.844], [7.83, 5.786, 5.532], [5.12, 8.403, 10.255], [1.404, 4.589, 6.396], [0.362, 2.591, 12.96], [0.199, 9.515, 11.253], [8.938, 6.659, 6.387], [8.978, 0.225, 6.615], [1.123, 9.095, 15.151], [2.813, 1.052, 8.694], [8.409, 4.583, 12.528], [2.634, 2.434, 9.547], [10.325, 6.266, 10.577], [3.055, 5.823, 16.015], [6.781, 6.596, 12.365], [8.029, 9.513, 7.173], [2.959, 7.839, 18.739], [9.428, 2.512, 23.217], [4.18, 10.345, 22.116], [0.681, 8.906, 23.641], [5.929, 2.51, 23.218], [2.57, 6.094, 19.42], [9.428, 7.761, 23.216], [4.024, 9.687, 15.976], [2.43, 9.229, 21.824], [7.678, 10.348, 22.12], [2.429, 7.758, 23.213], [4.662, 2.48, 19.023], [0.676, 6.466, 23.583], [0.679, 5.095, 22.115], [9.178, 6.036, 19.236], [7.674, 6.468, 23.59], [2.4, 1.192, 19.492], [8.522, 7.842, 19.23], [7.68, 3.66, 23.644], [5.814, 10.608, 17.754], [5.929, 3.981, 21.828], [5.637, 8.071, 17.352], [7.68, 8.909, 23.644], [4.178, 8.906, 23.642], [7.677, 5.098, 22.118], [4.241, 5.113, 20.0], [6.051, 10.369, 15.754], [5.994, 0.978, 19.505], [5.757, 4.24, 17.4], [2.429, 3.978, 21.823], [4.177, 3.657, 23.642], [4.04, 9.321, 17.956], [7.674, 1.219, 23.592], [9.417, 1.259, 21.633], [5.489, 10.595, 12.792], [10.111, 1.005, 15.137], [0.681, 3.657, 23.641], [2.424, 1.254, 21.631], [8.807, 9.233, 17.894], [6.771, 1.481, 15.002], [8.54, 5.503, 17.485], [3.505, 3.185, 17.139], [1.638, 6.56, 15.941], [0.668, 5.606, 19.803], [6.221, 4.115, 14.502], [0.679, 10.345, 22.116], [9.428, 9.233, 21.828], [5.924, 1.258, 21.632], [0.676, 1.216, 23.585], [4.179, 5.096, 22.115], [2.426, 6.504, 21.631], [7.805, 10.507, 19.842], [4.207, 1.827, 15.891], [5.929, 7.758, 23.217], [5.923, 6.507, 21.63], [5.945, 4.127, 19.366], [9.503, 0.656, 17.814], [10.341, 8.166, 17.215], [4.179, 1.215, 23.588], [9.856, 3.113, 18.518], [5.93, 9.231, 21.829], [4.16, 10.423, 19.896], [9.416, 6.508, 21.631], [10.18, 2.329, 16.668], [9.254, 1.609, 19.58], [9.428, 3.982, 21.828], [2.429, 2.509, 23.215], [7.32, 4.634, 16.177], [4.178, 6.464, 23.586], [9.858, 7.275, 14.763], [7.284, 2.536, 19.48], [2.18, 2.876, 18.618], [5.501, 5.76, 13.824], [4.313, 6.711, 15.561], [1.165, 10.471, 12.245], [9.906, 6.308, 12.664], [2.281, 0.467, 15.47], [5.738, 4.379, 11.62], [8.954, 3.499, 15.613], [8.653, 2.47, 13.64], [5.082, 2.42, 13.84], [7.589, 5.121, 20.028], [9.433, 9.559, 14.339], [1.739, 3.636, 14.129], [6.815, 2.265, 12.38], [0.593, 0.526, 19.996], [5.33, 8.385, 12.323], [1.461, 5.527, 13.168], [2.486, 10.687, 17.776], [6.825, 6.418, 15.466], [3.097, 5.266, 17.557]]}, "notes_on_the_results": {"known_limit": "Where our DFT code holds a lanthanide's 4f shell in the core, it uses pslibrary's PAW files with an added f projector. That projector was set by agreement with VASP, so a repeat in VASP isn't wholly independent. "}, "run_times": ["melt and quench of 2 cells with the learned potential PET-MAD, 64 runs (163 atoms): 2,876 to 5,284 s each on 4 vCPUs (AMD EPYC, Intel Xeon).", "r²SCAN relaxation in our DFT code, 128 runs (163 atoms): 132 to 1,214 s each on 16 vCPUs (AMD EPYC, Intel Xeon).", "HSE06 single point in our DFT code, 4 runs (163 atoms): 536 to 1,090 s each on 16 vCPUs (AMD EPYC, Intel Xeon)."]}